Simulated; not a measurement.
{"formula": "Sr3CaRh", "space_group": "C2/m", "property": "relaxed structure and formation energy", "method": {"name": "r²SCAN", "program": "dft", "known_error": "On alloys and other crystals with few anions or none in our tests, it missed measured formation enthalpies by 0.05 eV per atom and volumes by 1.5% on average. Its competing phases and elements may have used any of our builds. Put on one zero, their energies agreed within 0.13 meV per atom in nine of ten, but about one magnetic run in fifty ended in another state."}, "notes": ["The hull is built from a list of measured and predicted phases of these elements, in the same method. Most of those were relaxed by a learned potential and then loosely by DFT, which in a few left the potential's cell as it was.", "In our tests the cohesive energies of 22 transition metals missed by 0.4 eV per atom on average, and a compound carries its elements' errors in proportion.", "The states at the Fermi level are averaged over about 0.1 eV.", "A label such as Sr1 counts that element's sites, in the structure's order.", "The formation energy is relative to fcc Sr (ferromagnetic in r²SCAN, unlike the real metal; the moments lower that metal by about 8 meV per Sr atom), fcc Ca and fcc Rh.", "Our list of phases has no other structure of this formula, so none was compared."], "values": {"formation_energy_eV_per_atom": -0.18, "energy_above_hull_meV_per_atom": 28, "cohesive_energy_eV_per_atom": 2.76, "band_gap_eV": 0.0, "states_at_fermi_level_per_eV_per_atom": 0.58, "unenhanced_sommerfeld_coefficient_mJ_per_K2_per_mol_of_atoms": 1.36, "density_g_per_cm3": 3.36, "volume_Å3_per_atom": 40.06, "magnetic_order": "none", "dimensions_of_bonding": 3, "is_polar": false, "nearest_neighbours_Å": {"Ca–Rh": 2.78, "Sr–Rh": 2.93}, "neighbours": {"Sr1": "2 Rh at 2.95 and 3.36 Å, 1 Sr at 3.60 Å and 1 Ca at 3.78 Å", "Sr2": "2 Rh at 2.93 and 3.56 Å and 1 Sr at 3.64 Å", "Ca": "2 Rh at 2.78 and 3.21 Å, 1 Ca at 3.36 Å and 1 Sr at 3.78 Å", "Rh": "2 Ca at 2.78 and 3.21 Å and 6 Sr (3 at 2.93 to 2.95 and 3 at 3.36 to 3.56 Å)"}, "lowest_mixture_of_other_formulas": [{"formula": "Sr6Rh", "space_group": "Pnma", "share_of_atoms": 0.7, "formation_energy_eV_per_atom": -0.149, "structure_is_from": "Alexandria"}, {"formula": "Ca5Rh2", "space_group": "C2/c", "share_of_atoms": 0.263, "formation_energy_eV_per_atom": -0.333, "structure_is_from": "Alexandria"}, {"formula": "CaRh2", "space_group": "P6_3/mmc", "share_of_atoms": 0.037, "formation_energy_eV_per_atom": -0.448, "structure_is_by_analogy": true}], "energy_above_that_mixture_meV_per_atom": 28}, "structure": {"cell": {"a": 12.841, "b": 9.652, "c": 8.882, "beta": 133.3}, "sites": [["Sr", "4i", 0.0506, 0, 0.3544], ["Sr", "8j", 0.2468, 0.2986, 0.7989], ["Ca", "4i", 0.455, 0, 0.7723], ["Rh", "4i", 0.2553, 0, 0.8678]], "relaxed_in": "r²SCAN", "before_relaxation": {"source": "a calculated one from the Alexandria database", "space_group": "C2/m", "cell": {"a": 12.807, "b": 9.672, "c": 8.809, "beta": 133.02}, "sites": [["Sr", "4i", 0.0507, 0, 0.3518], ["Sr", "8j", 0.2447, 0.3, 0.7956], ["Ca", "4i", 0.4521, 0, 0.7684], ["Rh", "4i", 0.2562, 0, 0.8701]]}}, "notes_on_the_results": {"notes": ["DFT reaches this structure both by itself and after a learned potential has taken the relaxation's first steps. No distortion of lower symmetry was looked for, except any that an order of spins or orbitals brings, so the crystal may be unstable against one.", "No moments survive from a start with parallel spins."]}, "run_times": {"relaxation_and_ground_state": ["The learned potential PET-MAD, first guess at the structure, which DFT may not use (10 atoms): 17 s on 4 vCPUs (AMD EPYC).", "r²SCAN single point, 3 runs (10 atoms): from 17 s (105 k-points, light settings) to 39 s (3×3×3 k-mesh, spin-polarised) on 4 vCPUs (AMD EPYC), summing to 85 s.", "r²SCAN single point (10 atoms, 105 k-points, spin-polarised, light settings): 18 s on 16 vCPUs (AMD EPYC).", "r²SCAN relaxation, 3 runs (10 atoms): from 9 s (45 k-points, 4 steps) to 22 s (105 k-points, 7 steps) on 16 vCPUs (AMD EPYC), summing to 48 s.", "r²SCAN single point with band energies (10 atoms, 108 k-points, bands at 171 k-points): 17 s on 16 vCPUs (AMD EPYC).", "Together these used 29 vCPU-minutes."]}}